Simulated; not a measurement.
{"formula": "La3BiTe3", "space_group": "R-3", "property": "relaxed structure and formation energy", "method": {"name": "r²SCAN+rVV10", "program": "dft"}, "notes": ["A learned potential took the relaxation's first steps, and DFT finished it. No distortion of lower symmetry was looked for, except any that an order of spins or orbitals brings, so the crystal may be unstable against one.", "The values with spin–orbit coupling rest on a further run, with no atom moved. All the others leave it out.", "The hull is built from a list of measured and predicted phases of these elements, in the same method. Most of those were relaxed by a learned potential and then loosely by DFT, which in a few left the potential's cell as it was.", "Without spin–orbit coupling, which lowers free atoms of Tl, Pb, Bi and Po, the cohesive energy is too high.", "The formation energy is relative to double hcp La, rhombohedral Bi and trigonal Te.", "Our list of phases has no other structure of this formula, so none was compared.", "Its two gaps alone don't show whether spin–orbit coupling has inverted the bands.", "Without spin–orbit coupling, the gap in r²SCAN+rVV10 of a compound of Pb, Bi or Po can be far wider than the real one, as it is in PbTe and Bi₂Te₃.", "With spin–orbit coupling a gap in r²SCAN+rVV10 is usually too narrow, unless the bands are inverted, so it needn't be nearer the real one than the gap without."], "caution": "Some of these results are doubtful; see the notes after them.", "structure": {"cell": {"a": 9.545, "c": 19.481}, "sites": [["La", "18f", 0.0128, 0.3855, 0.4215], ["Bi", "6c", 0, 0, 0.1613], ["Te", "18f", 0.0094, 0.2748, 0.5916]], "relaxed_in": "r²SCAN+rVV10", "before_relaxation": {"source": "a calculated one from the Alexandria database", "space_group": "R-3", "cell": {"a": 9.6, "c": 19.568}, "sites": [["La", "18f", 0.013, 0.3843, 0.4214], ["Bi", "6c", 0, 0, 0.1609], ["Te", "18f", 0.0094, 0.2782, 0.5913]]}}, "values": {"formation_energy_eV_per_atom": -1.615, "energy_above_hull_meV_per_atom": 106, "cohesive_energy_eV_per_atom": 4.86, "band_gap_eV": 0.66, "gap_is_direct": false, "least_direct_gap_eV": 0.7, "density_g_per_cm3": 6.54, "volume_Å3_per_atom": 36.6, "magnetic_order": "none", "formation_energy_with_spin_orbit_eV_per_atom": -1.609, "band_gap_with_spin_orbit_eV": 0.34, "least_direct_gap_with_spin_orbit_eV": 0.35, "dimensions_of_bonding": 3, "is_polar": false, "nearest_neighbours_Å": {"La–Te": 3.2, "La–Bi": 3.32}, "neighbours": {"La": "5 Te at 3.20 to 3.47 Å, 2 Bi at 3.32 and 3.40 Å and 1 La at 3.84 Å", "Bi": "6 La (3 at 3.32 and 3 at 3.40 Å)", "Te": "5 La at 3.20 to 3.47 Å"}, "lowest_mixture_of_other_formulas": [{"formula": "La2Te3", "space_group": "Pnma", "share_of_atoms": 0.649, "formation_energy_eV_per_atom": -1.885, "structure_is_by_analogy": true}, {"formula": "La6Bi5Te", "space_group": "C2/m", "share_of_atoms": 0.312, "formation_energy_eV_per_atom": -1.417, "structure_is_from": "Alexandria"}, {"formula": "LaBiTe", "space_group": "P4/nmm", "share_of_atoms": 0.039, "formation_energy_eV_per_atom": -1.432, "structure_is_by_analogy": true}], "energy_above_that_mixture_meV_per_atom": 106}, "notes_on_the_results": {"notes": ["With a gap as narrow as this crystal's, r²SCAN+rVV10 can put the wrong valley lowest, as it does in Ge.", "Through its 5 Te, La shares edges with 6 La, and corners with 8 La (La–Te–La 99 to 157°). That count leaves out Bi.", "No moments survive from a start with parallel spins.", "The band gap is indirect, from a point near k = (0.17, −0.05, 0.79) to a point near k = (0, 0, 1.14). At their nearest, the two edges' k-points lie 0.16 Å⁻¹ apart. The least direct gap lies at a point near k = (0.04, −0.01, 1.13). Here k is in the reciprocal axes of the conventional cell."], "on_the_method": {"known_error": "On compounds with a large volume per atom in our tests, it missed measured formation enthalpies by 0.06 eV per atom and volumes by 1.7% on average. Its competing phases and elements may have used any of our builds. Put on one zero, their energies agreed within 0.13 meV per atom in nine of ten, but about one magnetic run in fifty ended in another state."}}, "run_times": {"relaxation_and_ground_state": ["The learned potential PET-MAD, first guess at the structure, which DFT may not use (14 atoms): 16 s on 4 vCPUs (AMD EPYC).", "r²SCAN+rVV10 single point, 2 runs (14 atoms, 3×3×3 k-mesh): 13 s and 27 s (spin-polarised) on 4 vCPUs (AMD EPYC).", "r²SCAN+rVV10 single point (14 atoms, 96 k-points): 14 s on 16 vCPUs (AMD EPYC).", "r²SCAN+rVV10 relaxation, 2 runs (14 atoms): 11 s (80 k-points, 2 steps) and 18 s (50 k-points, 6 steps) on 16 vCPUs (AMD EPYC).", "r²SCAN+rVV10 single point with band energies, 3 runs (14 atoms, 50 k-points): from 14 s (bands at 45 k-points) to 21 s (bands at 72 k-points) on 16 vCPUs (AMD EPYC), summing to 51 s.", "r²SCAN+rVV10+SOC single point with band energies, 2 runs (14 atoms, 3×3×3 k-mesh): 18 s (with a search for the band edges over many further k-points) and 19 s (bands at 13 k-points) on 16 vCPUs (AMD EPYC).", "Together these used 39 vCPU-minutes."]}}